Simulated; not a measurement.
{"formula": "SrMg5Bi4", "space_group": "P-3m1", "property": "Seebeck coefficient against doping and temperature", "of": {"carriers": "holes"}, "method": {"name": "Boltzmann equation at a constant relaxation time, on HSE06's bands with spin–orbit coupling, as our own script fitted them to its levels and r²SCAN's", "program": "The DFT code and BoltzTraP2 26.3.1", "known_error": "In our tests on five undoped semimetals at 300 K, it had the wrong sign in two, and missed the measured coefficients by 8 to 79 μV/K, while it gave another, Fe₂VAl, a false gap of about 1 eV. In later tests with the DFT code on ScAs and WSi₂, whose bands overlap by over 1 eV, it had the right signs, and missed their small coefficients by up to 7 μV/K. In our tests on 16 doped crystals with gaps under 1 eV in r²SCAN, it missed 66 measured coefficients by 20 μV/K in the median, and nine in ten by under 70. Our checks add no k-points between the lines that a note describes, so a value can occasionally be off by several times what they show, above all where many bands cross near an edge, as in a supercell."}, "notes": ["The undoped values hang on the gap, and the coefficient above all on the assumption that electrons and holes have the same relaxation time.", "Each mass is that of one parabolic band with as many holes and the same conductivity or Seebeck coefficient. Those are of the holes alone, and count the undoped crystal's own among them.", "The values without an axis are for grains of all orientations side by side.", "While one sign of carrier conducts, the coefficient depends on how the relaxation time changes with energy, and not on its length. The second set of values has scattering in proportion to the density of states, which in doped crystals missed measurements by more, nearly always falling short, and sometimes had the wrong sign.", "Doping only moves the Fermi level in the static crystal's bands, which is crude at 10²¹ per cm³. Phonon drag and polarons are left out, and whether the crystal can be so doped or so heated isn't calculated.", "The remaining notes are on the crystal's structure and ground state.", "Without spin–orbit coupling, the gap in r²SCAN+rVV10 of a compound of Pb, Bi or Po can be far wider than the real one, as it is in PbTe and Bi₂Te₃.", "With spin–orbit coupling a gap in r²SCAN+rVV10 is usually too narrow, so it needn't be nearer the real one than the gap without."], "caution": "Some of these results are doubtful; see the notes after them.", "structure": {"cell": {"a": 4.723, "c": 15.323}, "sites": [["Sr", "1a", 0, 0, 0], ["Mg", "1b", 0, 0, 0.5], ["Mg", "2d", "1/3", "2/3", 0.1981], ["Mg", "2d", "1/3", "2/3", 0.6747], ["Bi", "2d", "1/3", "2/3", 0.3935], ["Bi", "2d", "1/3", "2/3", 0.8673]], "relaxed_in": "r²SCAN+rVV10", "starting_structure": "a calculated one, made by putting other elements into a structure from the Materials Project or the Crystallography Open Database and relaxing it with the learned potential PET-OMat"}, "values": {"net_doping_per_cm3": [1e+18, 1e+19, 1e+20, 1e+21], "seebeck_coefficient_microvolt_per_K": {"300 K": [null, 38, 67, null], "600 K": [-81, -54, 92, null], "900 K": [-79, -67, 49, null]}, "seebeck_coefficient_with_scattering_by_density_of_states_microvolt_per_K": {"300 K": [null, null, 29, null], "600 K": [-1, 8, 45, null], "900 K": [-19, -13, 34, null]}, "seebeck_coefficient_by_axis_microvolt_per_K": {"a": {"300 K": [null, null, 84, null], "600 K": [-154, -129, 93, null], "900 K": [-135, -125, 14, null]}, "c": {"300 K": [87, 98, 51, null], "600 K": [74, 84, 91, null], "900 K": [77, 83, 105, null]}}, "conductivity_over_relaxation_time_1e18_per_ohm_m_s": {"300 K": [1.4, null, 6.0, null], "600 K": [4.3, 4.2, 6.4, null], "900 K": [8.0, 7.9, 8.3, null]}, "conductivity_over_relaxation_time_by_axis_1e18_per_ohm_m_s": {"a": {"300 K": [null, null, 4.5, null], "600 K": [4.4, 4.1, 5.1, null], "900 K": [8.9, 8.5, 7.7, null]}, "c": {"300 K": [2.0, 2.7, 9.2, null], "600 K": [4.2, 4.5, 8.9, null], "900 K": [6.4, 6.6, 9.5, null]}}, "undoped_seebeck_coefficient_microvolt_per_K": {"300 K": null, "600 K": -84, "900 K": -80}, "undoped_seebeck_coefficient_with_scattering_by_density_of_states_microvolt_per_K": {"300 K": null, "600 K": -2, "900 K": -20}, "undoped_seebeck_coefficient_by_axis_microvolt_per_K": {"a": {"300 K": null, "600 K": -157, "900 K": -136}, "c": {"300 K": 83, "600 K": 73, "900 K": 77}}, "undoped_conductivity_over_relaxation_time_1e18_per_ohm_m_s": {"300 K": 1.4, "600 K": 4.3, "900 K": 8.1}, "undoped_conductivity_over_relaxation_time_by_axis_1e18_per_ohm_m_s": {"a": {"300 K": 1.2, "600 K": 4.4, "900 K": 8.9}, "c": {"300 K": 2.0, "600 K": 4.2, "900 K": 6.4}}, "undoped_carriers_of_each_sign_per_cm3": {"300 K": 6.9e+18, "600 K": 2.7e+19, "900 K": 5.5e+19}, "fermi_level_below_the_valence_band_top_eV": {"300 K": [0.04, 0.06, 0.18, null], "600 K": [0.05, 0.06, 0.16, null], "900 K": [0.06, 0.07, 0.15, null]}, "conductivity_mass_in_electron_masses": {"300 K": [0.26, null, 0.47, null], "600 K": [0.4, 0.41, 0.48, null], "900 K": [0.48, 0.48, 0.51, null]}, "seebeck_mass_in_electron_masses": {"300 K": [null, 0.32, 0.5, null], "600 K": [0.43, 0.44, 0.51, null], "900 K": [0.5, 0.5, 0.53, null]}, "highest_power_factor_over_relaxation_time_1e10_W_per_m_K2_s": {"300 K": null, "600 K": 8.3, "900 K": 14}, "doping_at_that_power_factor_per_cm3": {"300 K": null, "600 K": 2e+20, "900 K": 4e+20}, "seebeck_coefficient_at_that_power_factor_microvolt_per_K": {"300 K": null, "600 K": 81, "900 K": 82}, "gap_of_these_bands_eV": 0.0}, "ground_state": {"method": "r²SCAN+rVV10", "program": "dft", "energy_above_hull_meV_per_atom": 4, "magnetic_order": "none"}, "notes_on_the_results": {"notes": ["The bands are r²SCAN's, corrected by a fit to HSE06's own levels at 49 k-points. Near the edges the fit misses a point that is left out of it by about 6 meV, on average.", "The bands have next to no gap or overlap, against a gap of 0.07 eV in r²SCAN with spin–orbit coupling. A narrow gap or an overlap can change much with the method, and these results with it.", "The sums count the calculated bands' states within 1.2 eV of the band edges, with BoltzTraP2's limit on the Fermi function's argument (fd._FD_XMAX) set to 60. For the second set, our script finds the mean squared velocity at each energy in bins of 0.005 meV, on up to eight randomly shifted k-meshes.", "BoltzTraP2 interpolated the bands from 1,967 k-points that symmetry leaves distinct, and misses further points near the edges by about 2 meV. The crystal's lattice planes lie up to 15.3 Å apart, so each k-point near a band edge was put on a line of 16 across the zone, at right angles to those planes. As a check, the sums were repeated with lines of half as many, and with a Fourier series that is smoother from one line to the next, and on a coarser mesh of the interpolated bands, each time with other random shifts. That changes the given tables of Seebeck coefficients and conductivities by 5% or less, with a coefficient's size taken as at least 86 μV/K and at most 500. Any that it changes by over 5%, or doesn't give, is null, as is an axis's coefficient wherever its conductivity is. So is any mass or power factor that rests on one, or itself changes by over 10%, or whose best doping isn't settled.", "The undoped crystal's own electrons and holes change the coefficient by 10 μV/K or more up to 10¹⁹ per cm³ at 300 K, up to 10²⁰ at 600 K and up to 10²⁰ at 900 K, and the second set's often at heavier doping and lower temperature too. Those values, of which some even have their sign reversed, hang on the gap, and on giving electrons and holes the same relaxation time.", "A Seebeck coefficient is also null where the Fermi level would lie over 0.5 eV beyond the gap, which wasn't calculated.", "The highest power factor is sought among the dopings of 10¹⁷ to 10²¹ per cm³ that give the coefficient the carriers' own sign, and leave the Fermi level within 0.5 eV of the gap. At 600 and 900 K its coefficient is under 100 μV/K in size, so the carriers' own conduction of heat would leave a poor thermoelectric."]}, "run_times": {"this_property": ["r²SCAN single point, 2 runs (10 atoms): 4 s (36 k-points) and 11 s (144 k-points) on 4 vCPUs (AMD EPYC).", "r²SCAN single point with band energies (10 atoms, 98 k-points, bands at 70 k-points): 11 s on 16 vCPUs (AMD EPYC).", "r²SCAN single point with band energies, 3 runs (10 atoms, 98 k-points): from 8 s (bands at 5 k-points) to 13 s (bands at 21 k-points) on 4 vCPUs (AMD EPYC), summing to 34 s.", "r²SCAN+SOC single point with band energies, 8 runs (10 atoms, 72 k-points): from 12 s (bands at 9 k-points) to 62 s (bands at 65 k-points) on 16 vCPUs, summing to 4.3 min.", "Gaussian-process model of a hybrid's correction to the bands, 4 runs: 1 s each on 4 vCPUs (AMD EPYC), summing to 4 s.", "HSE06+SOC single point with band energies, 6 runs (10 atoms, 36 k-points, light settings): from 80 s to 3.1 min (both of those: bands at 6 k-points) on 32 vCPUs (Intel Xeon), summing to 14 min.", "r²SCAN+SOC single point with band energies, 13 runs (10 atoms, 72 k-points): from 26 s (bands at 122 k-points) to 2.8 min (bands at 121 k-points) on 16 vCPUs (Intel Xeon), summing to 18 min.", "BoltzTraP2, band interpolation and Boltzmann transport, 4 runs (10 atoms, 7 bands): from 27 s (995 irreducible k-points) to 62 s (1,967 irreducible k-points) on 4 vCPUs (AMD EPYC), summing to 3.0 min.", "Together these used 14 vCPU-hours."]}}